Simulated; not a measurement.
{"formula": "Rb3YSb2O6", "space_group": "P-3m1", "property": "spin–orbit splittings at the band edges", "method": {"name": "r²SCAN with spin–orbit coupling", "program": "dft", "known_error": "In our tests on 11 semiconductors with no atom heavier than tellurium, r²SCAN's split-off energies were typically 5% under the measured ones (in Carrier and Wei, arXiv:cond-mat/0403409), while its gaps are usually too narrow, and its spin splittings have had only one test against measurement (Sakano et al., arXiv:1205.3005)."}, "notes": ["The bands, and so the gap, were made self-consistent with spin–orbit coupling, with no atom moved.", "The crystal has an inversion, which with time reversal keeps every level twofold, so no band's spins are split.", "The remaining notes are on the crystal's structure and ground state.", "The gap in r²SCAN is typically 20 to 30% too narrow, by our tests."], "structure": {"cell": {"a": 6.128, "c": 7.451}, "sites": [["Rb", "1a", 0, 0, 0], ["Rb", "2d", "1/3", "2/3", 0.3425], ["Y", "1b", 0, 0, 0.5], ["Sb", "2d", "1/3", "2/3", 0.8035], ["O", "6i", 0.1729, 0.8271, 0.68]], "relaxed_in": "r²SCAN", "starting_structure": "a calculated one from the Alexandria database"}, "values": {"r²SCAN_gap_without_the_coupling_eV": 3.22, "r²SCAN_gap_with_the_coupling_eV": 3.22, "valence_top_at": "Γ", "conduction_bottom_at": "K", "valence_spin_splitting_meV": 0, "valence_spin_splitting_coefficient_α_eV_Å": 0, "conduction_spin_splitting_meV": 0, "conduction_spin_splitting_coefficient_α_eV_Å": 0}, "ground_state": {"method": "r²SCAN", "program": "dft", "energy_above_hull_meV_per_atom": 0, "magnetic_order": "none"}, "notes_on_the_results": {"notes": ["Without the coupling, neither edge is a threefold level that lies clear of the other bands, so no split-off energy is given."]}, "run_times": {"this_property": ["r²SCAN+SOC single point with band energies (12 atoms, 36 k-points, with a search for the band edges over many further k-points): 8 s on 16 vCPUs (Intel Xeon)."]}}